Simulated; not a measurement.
{"formula": "Ti6In2N", "space_group": "P-3m1", "property": "surface energy and work function", "of": {"face": "(1 0 -1 0)", "termination": "TiIn, with 2 Ti at 0.94 Å beneath it as cut"}, "method": {"name": "r²SCAN on a slab", "program": "dft", "known_error": "In our r²SCAN tests on four faces of Fe and Ni, work functions were 0.25 to 1.0 eV too low, and Fe's mean surface energy matched measurement; other magnets' are untested."}, "notes": ["The slab was started in the crystal's magnetic order, and no other was tried at the face.", "The surface stress is rough: in our test on one face of a metal, it went from 0.8 to 1.9 N/m with the mesh and the thickness.", "The moments are sizes, for each element's outermost atoms, however deep those lie. Each is within a sphere whose radius is about 0.4 of its atom's shortest bond, so a change in that bond at the face changes the value by that alone.", "The cut breaks 28.4 Ti–In (2.94 to 3.01 Å) and 14.2 Ti–Ti (3.06 Å) bonds per nm², for the two new faces together.", "The slab is bare and stoichiometric. A learned potential (PET-OMat) chose its cut and starting positions, from which r²SCAN relaxed it. A reconstruction may have been missed, and no other thickness was tried."], "caution": "The crystal's structure or ground state is in some doubt; see the notes after the results.", "values": {"surface_energy_J_per_m2": 1.62, "work_function_eV": 4.38, "tensile_surface_stress_averaged_over_directions_N_per_m": 0.6, "outer_atoms_move_out_from_slab_middle_A": {"Ti": -0.1, "In": 0.01}, "moment_within_spheres_of_topmost_atoms_μB": {"Ti": 0.67}, "their_moment_within_spheres_in_the_crystal_μB": {"Ti": 0.41}}, "structure": {"cell": {"a": 5.94, "c": 4.812}, "sites": [["Ti", "6i", 0.1629, 0.8371, 0.2561], ["In", "2d", "1/3", "2/3", 0.7544], ["N", "1a", 0, 0, 0]], "relaxed_in": "r²SCAN", "starting_structure": "a guess, made by putting other elements into another crystal's structure, and relaxing or resizing it with learned potentials", "slab": {"atoms": 36, "thickness_A": 20.9, "surface_cell": {"a": 4.81, "b": 5.86, "gamma": 90.0}}}, "ground_state": {"method": "r²SCAN", "program": "dft", "energy_above_hull_meV_per_atom": 0, "magnetic_order": "antiferromagnetic"}, "notes_on_the_results": {"notes": ["The remaining notes are on the crystal's structure and ground state.", "DFT often gives a metal weak moments that the real one lacks, so this one's may not be real.", "In its magnetic order, a distortion strains the crystal by up to 2.0% and shifts atoms by up to 0.08 Å, which is averaged out in the structure that is given."]}, "run_times": {"this_property": ["The learned potential PET-OMat, first guess at the structure, which DFT may not use (18 atoms): 11 s on 4 vCPUs (AMD EPYC).", "The learned potential PET-OMat, screening and relaxations of candidate slabs, 3 runs (at most 96 atoms): from 48 s (1 face) to 2.4 min (12 faces) on 16 vCPUs (AMD EPYC), summing to 4.0 min.", "r²SCAN relaxation in a fixed cell, 3 runs (spin-polarised, cell with vacuum): from 2.0 min (54 atoms, 28 k-points, 6 steps) to 4.8 min (54 atoms, 20 k-points, 8 steps) on 16 vCPUs (AMD EPYC), summing to 11 min.", "r²SCAN single point, 6 runs (spin-polarised): from 81 s (18 atoms, 840 k-points) to 5.6 min (54 atoms, 60 k-points, cell with vacuum) on 16 vCPUs (AMD EPYC), summing to 18 min.", "Together these used 9.0 vCPU-hours.", "These runs were for 3 cuts of its faces together."]}}